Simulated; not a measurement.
{"formula": "Ca3Ag4Ge4", "space_group": "Immm", "property": "optical response and colour of a metal", "method": {"name": "r²SCAN", "program": "dft", "known_error": "In our tests on 21 metals, its reflectance near 633 nm missed the measured one by 4 percentage points in the median, but by 19 to 28 in copper, TiN and AuAl₂, and in an earlier test by 38 in VN."}, "notes": ["The spectrum is that of independent particles, without local fields or spin–orbit coupling. The free electrons' damping isn't calculated, but taken as 0.1 eV. The transitions between bands are smeared by 0.1 eV, and their lifetimes, which would smooth peaks and dips, are left out.", "A reflectance is a flat surface's at normal incidence, and the colour is that of its mirror reflection in daylight. They and ε are means over polarisations. The film is free-standing and has that mean ε, and the sunlight is AM1.5G. The sphere is far smaller than the wavelength, and a value for a range is a mean over photon energy. The dip is the lowest clear local minimum from 390 to 750 nm, and its place is only rough.", "r²SCAN puts the filled d bands of Ag too high, so any transitions from them begin too low, in a true metal by some tenths of an eV.", "The lowest plasmon is taken as the first energy at which ε₁ rises through zero with an ε₂ under 2, or under 5 if that zero is sharp. The strongest peak of energy loss can lie far higher. Over 8 eV ε₁ often grazes zero, so the plasmon can be many eV wide, and another zero could have counted. Its energy hasn't been tested against measurement."], "structure": {"cell": {"a": 4.391, "b": 7.219, "c": 14.538}, "sites": [["Ca", "2a", 0, 0, 0], ["Ca", "4j", 0.5, 0, 0.3742], ["Ag", "8l", 0, 0.3047, 0.33], ["Ge", "4h", 0, 0.1744, 0.5], ["Ge", "4i", 0, 0, 0.2202]], "relaxed_in": "r²SCAN", "starting_structure": "a calculated one from the Alexandria database"}, "values": {"unscreened_plasma_energy_of_free_electrons_eV": 3.76, "least_unscreened_plasma_energy_over_polarisations_eV": 3.26, "polarisation_of_plasmon_and_onset": "along a", "lowest_plasmon_eV": 12.67, "interband_onset_eV": null, "reflectance_percent": {"450 nm": 44, "550 nm": 33, "633 nm": 32, "650 nm": 33}, "permittivity_at_633_nm": {"ε1": 3.3, "ε2": 7.5}, "dip_in_reflectance": {"wavelength_nm": 620, "reflectance_percent": 32}, "interband_ε2": {"0.5 eV": 47, "0.75 eV": 35, "1 eV": 22, "1.25 eV": 15, "1.5 eV": 9.8, "2 eV": 7.5, "3 eV": 15, "5 eV": 5.8}, "colour_CIELAB": {"L*": 65, "a*": 3, "b*": -11, "C*": 12}, "sunlight_absorbed_by_an_opaque_piece_percent": 49, "daylight_through_a_10_nm_film_percent": 44, "width_of_hyperbolic_range_eV": 0.0, "absorption_of_a_small_sphere_in_water_um2_per_um3": {"400 to 700 nm": 15, "700 to 1350 nm": 11}, "mean_interband_ε2_from_800_to_2500_nm": 24}, "ground_state": {"method": "r²SCAN", "program": "dft", "energy_above_hull_meV_per_atom": 37, "magnetic_order": "none"}, "notes_on_the_results": {"notes": ["The free electrons' plasma energy is 3.76 eV (4.4 along a, 3.3 along b and 3.5 along c). The plasmon is given for light polarised along a, where the crystal conducts best. That polarisation's ε₁ first rises through zero at 1.88 eV, but with an ε₂ of 6.9 that is too damped to count as a plasmon. The lowest zero that is sharp, or has little loss, is the plasmon at 12.67 eV.", "Up to 8 eV, the mean ε₂ of the transitions between bands has a local peak of 16 at 2.9 eV. For light polarised along a, the ε₂ of the transitions between bands is already over 1 at 0.3 eV, the lowest energy that is looked at, so no onset is given. A clear window, in which it stays under 1 just above the plasmon, is looked for only where the plasmon lies under 5 eV.", "At 633 nm, depending on the polarisation, it reflects 33% along a, 28% along b and 36% along c, a contrast of 8 points.", "Between 0.5 and 5 eV, a small sphere of it in water absorbs with its most prominent peak at 1.71 eV, where its cross-section for each volume is 21 μm² per μm³ and ε is −1.7 + 7.4i for the polarisation that absorbs most. By 5 eV that cross-section has risen further, to 87. The sphere's plasmon needs ε₁ near −3.5 and a small ε₂.", "From 3.05 eV to 3.83 eV, ε₁ is negative for one polarisation and positive for another, and that is the widest of several such stretches. But to count as hyperbolic it has to be larger in size than ε₂ in both, and no such range is 0.05 eV wide. Within that stretch it comes nearest at 3.34 eV, where ε is 3.2 + 15i along a, −4.6 + 20i along b and 1.5 + 11i along c."]}, "run_times": {"this_property": ["r²SCAN single point with independent-particle optics (11 atoms, 240 k-points, 60-point k-mesh for the optics, 164 bands, k·p interpolation between the k-points): 90 s on 4 vCPUs (AMD EPYC)."]}}